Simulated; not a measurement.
{"formula": "RbInZrF6", "space_group": "P-31c", "property": "refractive index and optical absorption", "method": {"name": "r²SCAN by independent particles, moved to HSE06's gap, without excitons, local fields, phonons or spin–orbit coupling", "program": "dft", "known_error": "In our tests on 54 crystals with direct gaps over 1.2 eV, it missed the refractive index measured below the gap by 3% on average, while Abbe numbers were about a quarter too high, and absorption near the edge was often only half the measured."}, "notes": ["The onsets share the error of HSE06's gap. In our tests on 31 oxides and halides of Zn, Cd, Ga, In, Ge, Sn or Sb, HSE06's gap was nearly always narrower than the measured one, by 0.55 eV on average.", "The remaining notes are on the crystal's structure and ground state.", "The gap of a halide in r²SCAN is typically 25 to 35% too narrow, by our tests."], "values": {"refractive_index_at_long_wavelengths": 1.67, "electronic_permittivity": 2.79, "refractive_index_at_589_nm": 1.73, "refractive_index_at_589_nm_by_polarisation": {"across c": 1.65, "along c": 1.88}, "birefringence_at_long_wavelengths": 0.139, "birefringence_at_589_nm": 0.233, "abbe_number": 12, "onset_of_direct_absorption_at_1_per_μm_eV": 3.27, "onset_above_band_gap_eV": 0.0, "onset_of_direct_absorption_at_10_per_μm_eV": 3.46, "direct_absorption_at_589_nm_per_μm": 0, "efficiency_of_an_ideal_solar_cell_0.5_μm_thick_by_direct_absorption_percent": 2.4}, "structure": {"cell": {"a": 6.846, "c": 8.137}, "sites": [["Rb", "2c", "1/3", "2/3", 0.25], ["In", "2b", 0, 0, 0], ["Zr", "2d", "2/3", "1/3", 0.25], ["F", "12i", 0.0965, 0.4158, 0.6112]], "relaxed_in": "r²SCAN", "starting_structure": "a calculated one from the Alexandria database"}, "ground_state": {"method": "r²SCAN", "program": "dft", "energy_above_hull_meV_per_atom": 81, "magnetic_order": "none"}, "notes_on_the_results": {"notes": ["Every transition is moved up by 0.64 eV, which makes the least direct gap 3.27 eV, as in HSE06. That is also its band gap.", "The transition across r²SCAN's least direct gap, at Γ, is allowed: its Kane energy 2|p|²/m is 2.32 eV, as a mean over polarisations (0.00 across c and 7.0 along c).", "Some polarisation reaches 1 per μm at 3.27 eV, and at 5.50 eV all of them do, a spread of 2.23 eV. By axis, it is first reached at 5.50 eV across c and 3.27 eV along c.", "Up to 10 eV, the mean ε₂, smoothed by 0.1 eV, has peaks of 2.6 at 3.7 eV, 2.4 at 6.3 eV, 6.3 at 7.0 eV and 4.5 at 9.1 eV."]}, "run_times": {"this_property": ["HSE06 single point (18 atoms, 48 k-points): 16 s on 16 vCPUs (Intel Xeon).", "r²SCAN single point with independent-particle optics (18 atoms, 4×4×4 k-mesh, 152 bands, k·p interpolation between the k-points): 1.9 min on 4 vCPUs (Intel Xeon).", "r²SCAN single point with independent-particle optics (18 atoms, 4×4×4 k-mesh, 1 k-point for the optics, 42 empty bands): 21 s on 4 vCPUs (Intel Xeon).", "Together these used 13 vCPU-minutes."]}}